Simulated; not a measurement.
{"series": "Ions by the loss of I from SiBrₙI, in the gas", "what_changes": "the number of Br ligands, n", "about": "These values are gathered from the members' own records, and the series may have further members that aren't given here. A pair of members is compared in the methods that have both. The methods disagree on it if two put it in opposite orders, each by more than any stated margin, and it's otherwise too close to tell if one is within that margin. Signs are counted likewise. A percentage is null where the mean size is within the margin. Agreement between methods doesn't show that they're right.", "quantities": [{"quantity": "the threshold at 0 K of dissociative attachment, with the electron on what is lost, in eV", "methods_and_checks": ["A threshold is the least energy that an electron has to bring for the parts at rest, with no barrier or resonance calculated, and a negative one means that the step gives out energy. Single points in PySCF, in a triple-zeta basis with diffuse functions (quadruple zeta for CCSD(T)), on ωB97X-D3(BJ) structures, with a shared spin–orbit shift and, unless the value is vertical, zero-point energy. A member may never have been made. Each ion has the lowest form that any start reached. Other isomers weren't searched for, and may lie lower. Thresholds of attachment aren't checked against measurements."], "members": [{"member": "e⁻ + SiI → Si + I⁻", "ωB97M-V": 0.06, "PBE0-D3(BJ)": 0.17, "r²SCAN-D4": 0.13, "B2GP-PLYP-D3(BJ)": 0.11, "CCSD(T)": 0.01}, {"member": "e⁻ + SiBrI → SiBr + I⁻", "ωB97M-V": -0.05, "PBE0-D3(BJ)": -0.03, "r²SCAN-D4": -0.08, "B2GP-PLYP-D3(BJ)": -0.02, "CCSD(T)": -0.12}, {"member": "e⁻ + SiBr2I → SiBr2 + I⁻", "ωB97M-V": -1.68, "PBE0-D3(BJ)": -1.31, "r²SCAN-D4": -1.28, "B2GP-PLYP-D3(BJ)": -1.41, "CCSD(T)": -1.59}, {"member": "e⁻ + SiBr3I → SiBr3 + I⁻", "ωB97M-V": 0.01, "PBE0-D3(BJ)": -0.05, "r²SCAN-D4": -0.18, "B2GP-PLYP-D3(BJ)": 0.03, "CCSD(T)": -0.02}], "agreement": {"margin": 0.05, "all methods": {"on_each_member's_sign": {"agree": 1, "disagree": 0, "too_close_to_tell": 3}, "on_each_pair's_order": {"agree": 4, "disagree": 1, "too_close_to_tell": 1}}, "PBE0-D3(BJ) against ωB97M-V": {"on_each_member's_sign": {"agree": 2, "disagree": 0, "too_close_to_tell": 2}, "on_each_pair's_order": {"agree": 4, "disagree": 0, "too_close_to_tell": 2}, "mean_difference": 0.11, "mean_absolute_difference_as_percent_of_the_mean_size": 31.1, "mean_absolute_difference_in_changes_between_members_as_percent_of_their_mean_size": 26.1}, "r²SCAN-D4 against ωB97M-V": {"on_each_member's_sign": {"agree": 2, "disagree": 0, "too_close_to_tell": 2}, "on_each_pair's_order": {"agree": 4, "disagree": 1, "too_close_to_tell": 1}, "mean_difference": 0.0625, "mean_absolute_difference_as_percent_of_the_mean_size": 38.3, "mean_absolute_difference_in_changes_between_members_as_percent_of_their_mean_size": 35.4}, "B2GP-PLYP-D3(BJ) against ωB97M-V": {"on_each_member's_sign": {"agree": 2, "disagree": 0, "too_close_to_tell": 2}, "on_each_pair's_order": {"agree": 4, "disagree": 0, "too_close_to_tell": 2}, "mean_difference": 0.0925, "mean_absolute_difference_as_percent_of_the_mean_size": 20.6, "mean_absolute_difference_in_changes_between_members_as_percent_of_their_mean_size": 14.6}, "CCSD(T) against ωB97M-V": {"on_each_member's_sign": {"agree": 1, "disagree": 0, "too_close_to_tell": 3}, "on_each_pair's_order": {"agree": 5, "disagree": 0, "too_close_to_tell": 1}, "mean_difference": -0.015, "mean_absolute_difference_as_percent_of_the_mean_size": 13.3, "mean_absolute_difference_in_changes_between_members_as_percent_of_their_mean_size": 9.5}}}, {"quantity": "the threshold at 0 K of dissociative ionisation, in eV", "methods_and_checks": ["A threshold is the least energy that an electron has to bring for the parts at rest, with no barrier or resonance calculated, and a negative one means that the step gives out energy. Single points in PySCF, in a triple-zeta basis with diffuse functions (quadruple zeta for CCSD(T)), on ωB97X-D3(BJ) structures, with a shared spin–orbit shift and, unless the value is vertical, zero-point energy. A member may never have been made. Each ion has the lowest form that any start reached. Other isomers weren't searched for, and may lie lower. The check that follows covers only the members that are marked as within it. On 16 measured thresholds of dissociative ionisation (of halomethanes, three hydrides and three carbonyls), ωB97M-V is off by a mean of 0.25 eV (2.1%), which passes the limit of 3% that was set beforehand, as do its trends."], "members": [{"member": "e⁻ + SiI → Si⁺ + I + 2 e⁻", "ωB97M-V": 10.88, "PBE0-D3(BJ)": 11.33, "r²SCAN-D4": 11.43, "B2GP-PLYP-D3(BJ)": 11.02, "CCSD(T)": 11.07}, {"member": "e⁻ + SiBrI → SiBr⁺ + I + 2 e⁻", "ωB97M-V": 9.98, "PBE0-D3(BJ)": 10.33, "r²SCAN-D4": 10.35, "B2GP-PLYP-D3(BJ)": 10.12, "CCSD(T)": 10.09}, {"member": "e⁻ + SiBr2I → SiBr2⁺ + I + 2 e⁻", "ωB97M-V": 10.52, "PBE0-D3(BJ)": 10.77, "r²SCAN-D4": 10.72, "B2GP-PLYP-D3(BJ)": 10.65, "CCSD(T)": 10.61}, {"member": "e⁻ + SiBr3I → SiBr3⁺ + I + 2 e⁻", "ωB97M-V": 10.47, "PBE0-D3(BJ)": 10.6, "r²SCAN-D4": 10.53, "B2GP-PLYP-D3(BJ)": 10.51, "CCSD(T)": 10.5}], "agreement": {"margin": 0.05, "all methods": {"on_each_member's_sign": {"agree": 4, "disagree": 0}, "on_each_pair's_order": {"agree": 5, "disagree": 0, "too_close_to_tell": 1}}, "PBE0-D3(BJ) against ωB97M-V": {"on_each_member's_sign": {"agree": 4, "disagree": 0}, "on_each_pair's_order": {"agree": 5, "disagree": 0, "too_close_to_tell": 1}, "mean_difference": 0.295, "mean_absolute_difference_as_percent_of_the_mean_size": 2.8, "mean_absolute_difference_in_changes_between_members_as_percent_of_their_mean_size": 38.5}, "r²SCAN-D4 against ωB97M-V": {"on_each_member's_sign": {"agree": 4, "disagree": 0}, "on_each_pair's_order": {"agree": 5, "disagree": 0, "too_close_to_tell": 1}, "mean_difference": 0.295, "mean_absolute_difference_as_percent_of_the_mean_size": 2.8, "mean_absolute_difference_in_changes_between_members_as_percent_of_their_mean_size": 59.6}, "B2GP-PLYP-D3(BJ) against ωB97M-V": {"on_each_member's_sign": {"agree": 4, "disagree": 0}, "on_each_pair's_order": {"agree": 5, "disagree": 0, "too_close_to_tell": 1}, "mean_difference": 0.112, "mean_absolute_difference_as_percent_of_the_mean_size": 1.1, "mean_absolute_difference_in_changes_between_members_as_percent_of_their_mean_size": 11.3}, "CCSD(T) against ωB97M-V": {"on_each_member's_sign": {"agree": 4, "disagree": 0}, "on_each_pair's_order": {"agree": 5, "disagree": 0, "too_close_to_tell": 1}, "mean_difference": 0.105, "mean_absolute_difference_as_percent_of_the_mean_size": 1.0, "mean_absolute_difference_in_changes_between_members_as_percent_of_their_mean_size": 18.2}}}, {"quantity": "the threshold at 0 K of dissociative attachment, with the electron on what remains, in eV", "methods_and_checks": ["A threshold is the least energy that an electron has to bring for the parts at rest, with no barrier or resonance calculated, and a negative one means that the step gives out energy. Single points in PySCF, in a triple-zeta basis with diffuse functions (quadruple zeta for CCSD(T)), on ωB97X-D3(BJ) structures, with a shared spin–orbit shift and, unless the value is vertical, zero-point energy. A member may never have been made. Each ion has the lowest form that any start reached. Other isomers weren't searched for, and may lie lower. Thresholds of attachment aren't checked against measurements."], "members": [{"member": "e⁻ + SiI → Si⁻ + I", "ωB97M-V": 1.71, "PBE0-D3(BJ)": 1.69, "r²SCAN-D4": 1.61, "B2GP-PLYP-D3(BJ)": 1.77, "CCSD(T)": 1.55}, {"member": "e⁻ + SiBrI → SiBr⁻ + I", "ωB97M-V": 1.64, "PBE0-D3(BJ)": 1.52, "r²SCAN-D4": 1.45, "B2GP-PLYP-D3(BJ)": 1.61, "CCSD(T)": 1.46}, {"member": "e⁻ + SiBr2I → SiBr2⁻ + I", "ωB97M-V": -0.11, "PBE0-D3(BJ)": 0.12, "r²SCAN-D4": 0.14, "B2GP-PLYP-D3(BJ)": 0.08, "CCSD(T)": -0.1}, {"member": "e⁻ + SiBr3I → SiBr3⁻ + I", "ωB97M-V": -0.27, "PBE0-D3(BJ)": -0.07, "r²SCAN-D4": -0.08, "B2GP-PLYP-D3(BJ)": -0.1, "CCSD(T)": -0.2}], "agreement": {"margin": 0.05, "all methods": {"on_each_member's_sign": {"agree": 3, "disagree": 1}, "on_each_pair's_order": {"agree": 6, "disagree": 0}}, "PBE0-D3(BJ) against ωB97M-V": {"on_each_member's_sign": {"agree": 3, "disagree": 1}, "on_each_pair's_order": {"agree": 6, "disagree": 0}, "mean_difference": 0.0725, "mean_absolute_difference_as_percent_of_the_mean_size": 15.3, "mean_absolute_difference_in_changes_between_members_as_percent_of_their_mean_size": 16.5}, "r²SCAN-D4 against ωB97M-V": {"on_each_member's_sign": {"agree": 3, "disagree": 1}, "on_each_pair's_order": {"agree": 6, "disagree": 0}, "mean_difference": 0.0375, "mean_absolute_difference_as_percent_of_the_mean_size": 19.6, "mean_absolute_difference_in_changes_between_members_as_percent_of_their_mean_size": 20.9}, "B2GP-PLYP-D3(BJ) against ωB97M-V": {"on_each_member's_sign": {"agree": 3, "disagree": 1}, "on_each_pair's_order": {"agree": 6, "disagree": 0}, "mean_difference": 0.0975, "mean_absolute_difference_as_percent_of_the_mean_size": 12.1, "mean_absolute_difference_in_changes_between_members_as_percent_of_their_mean_size": 10.0}, "CCSD(T) against ωB97M-V": {"on_each_member's_sign": {"agree": 4, "disagree": 0}, "on_each_pair's_order": {"agree": 6, "disagree": 0}, "mean_difference": -0.065, "mean_absolute_difference_as_percent_of_the_mean_size": 11.3, "mean_absolute_difference_in_changes_between_members_as_percent_of_their_mean_size": 12.0}}}]}